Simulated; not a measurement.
{"formula": "NaDySe2", "space_group": "R-3m", "property": "point defect", "of": {"defect": "Se vacancy"}, "method": {"name": "r²SCAN+rVV10 supercell at one k-point, searched from several starting structures in PBEsol, corrected for its size, and set against HSE06's band edges", "program": "VASP 6.6.1, with our DFT code for the band edges and the permittivity, and pydefect 0.10.1 for the correction", "known_error": "Seven anion vacancies' levels were 0.6 eV from measured ones on average; formation energies were 0.5 eV off for Schottky and Frenkel pairs, nearly all in halides, and a like calculation of neutral oxygen vacancies was 0.8 eV off."}, "notes": ["Charges from +2 to 0 were calculated, in a supercell of 48 atoms whose images lie 11.0 Å apart. There, at one mean-value k-point, away from Γ, VASP relaxed six defect structures with PBEsol, and then, with r²SCAN+rVV10, the best at each charge that the defect held. A relaxation stops, often at its first step in the second functional, once it is predicted to gain under 4 meV more in the first or 8 meV in the second, and that gain is counted. One that runs out of steps may have up to 50 meV left. The size correction (after Kumagai and Oba) uses a static permittivity of 8.8 to 15.2 by axis.", "The remaining notes are on the crystal's structure and ground state.", "Dy is calculated as trivalent, with its 4f electrons held in the core, so their moment and levels are left out. Its PAW file is pslibrary's, regenerated with an added f projector that was set by agreement with VASP.", "The gap in r²SCAN+rVV10 is usually too narrow, but the 4f levels that are left out, above all Pr's and Tb's, can really lie inside a wide gap, and make the real one narrower still."], "caution": "Some of these results are doubtful; see the notes after them.", "values": {"host_band_gap_eV": 2.62, "stable_charges": [2, 1, 0], "further_charges_may_be_stable": true, "transition_levels": [{"charges": "+2/+1", "above_valence_band_eV": 1.47, "below_conduction_band_eV": 1.14}, {"charges": "+1/0", "above_valence_band_eV": 2.29, "below_conduction_band_eV": 0.33}], "formation_energy_with_fermi_level_at_valence_band_top_eV": {"+2": -2.52, "+1": -1.04, "0": 1.24}, "formation_energy_with_fermi_level_in_mid_gap_eV": 0.1, "growth_for_these_energies": {"favours_the_defect": "most", "chemical_potentials_from_elements_at_0_K_eV": {"Se": -3.85}, "in_equilibrium_with": ["elemental Na", "solid NaDy₃Se₄ from Alexandria"]}, "opposite_growth": {"chemical_potentials_from_elements_at_0_K_eV": {"Se": 0.0}, "in_equilibrium_with": ["elemental Se"], "adds_to_formation_energy_eV": 3.85}, "unpaired_electrons": {"+2": 0, "+1": 1, "0": 0}, "capture_of_a_carrier": {"charge_before": 1, "captures": "hole", "zero_phonon_line_eV": 1.47, "relaxation_energy_eV": 0.57, "mean_phonon_energy_meV": 17, "huang_rhys_factor": 33.2, "classical_barrier_to_nonradiative_capture_eV": 0.36, "emission_peak_if_radiative_eV": 0.9, "emission_width_at_300_K_eV": 0.41}}, "structure": {"cell": {"a": 4.103, "c": 20.584}, "sites": [["Na", "3a", 0, 0, 0], ["Dy", "3b", 0, 0, 0.5], ["Se", "6c", 0, 0, 0.2442]], "relaxed_in": "r²SCAN+rVV10", "starting_structure": "a calculated one from the Materials Project"}, "ground_state": {"method": "r²SCAN+rVV10", "program": "our DFT code", "energy_above_hull_meV_per_atom": 0, "magnetic_order_without_4f_moments": "none"}, "notes_on_the_results": {"notes": ["Aligned by the mean electrostatic potential, HSE06's valence-band top lies 0.27 eV below r²SCAN+rVV10's, and its conduction-band bottom 0.16 eV above r²SCAN+rVV10's, whose gap is 2.19 eV with the supercell's settings. The 4f electrons of Dy are held in the core, so any band edge, level or trapping that they would bring is left out. Unless it is said below, a deep level stays put while those edges move, so its depth changes by that edge's shift.", "At a charge of +2, its 3 nearest Dy (at first 2.86 Å away) move about 0.3 Å outwards, and its 3 nearest Na (at first 3.00 Å away) move about 0.2 Å outwards. At a charge of +1, with one unpaired electron and 71% of the atoms' spin on three Dy, its 3 nearest Dy (at first 2.86 Å away) move about 0.15 Å outwards, and its 3 nearest Na (at first 3.00 Å away) move about 0.1 Å outwards. At a charge of 0, its 3 nearest Dy (at first 2.86 Å away) move about 0.05 Å inwards, and its 3 nearest Na (at first 3.00 Å away) move about 0.1 Å inwards.", "At a charge of +1 the defect can capture a hole from the valence-band top, which frees 1.47 eV. The atoms then move, by 4.9 amu^½ Å in mass-weighted distance, and give 0.57 eV to phonons, so the emission peaks at 0.90 eV. Of that relaxation, 0.20 eV is the correction for the cell's size, mostly for the ions' polarisation beyond it. The motion and its forces are only those within the cell. By the forces that set off that motion, the phonons' mean energy is 17 meV, and so the Huang–Rhys factor is 33. That makes the band 0.23 eV wide at half its height in the cold, and 0.41 eV at 300 K. The two states' parabolas cross 0.36 eV up, which is the classical barrier to capture without light. Any error in HSE06's gap passes into these energies. Stiff modes rule the phonons' mean energy, so the Huang–Rhys factor is a lower bound. In our tests in GaN, this method's emission peaks were 0.15 to 0.9 eV too low.", "No run was made at a negative charge, since the search stops where PBEsol shows no level of the defect's own for more electrons, so such a state isn't ruled out.", "With the Fermi level less than 1.26 eV above the valence-band top its energy is below zero, so it would form until it had pushed the Fermi level back.", "HSE06 often makes so wide a gap too narrow, by a few tenths of an eV or, in the widest, by over 2 eV, so levels may lie further from one edge or both than is given, and one just inside the true gap may be missed. The edges' error also passes into the formation energies of charged states, and of those with a shallow or localised carrier."]}, "run_times": {"this_property": ["Our DFT code, r²SCAN single point, 2 runs (4 atoms): 6 s (108 k-points) and 8 s (400 k-points) on 4 vCPUs (AMD EPYC).", "Our DFT code, r²SCAN single point with band energies, 3 runs (4 atoms): from 6 s (108 k-points, bands at 8 k-points) to 7 s (196 k-points, bands at 4 k-points) on 4 vCPUs (AMD EPYC), summing to 20 s.", "Our DFT code, HSE06 single point (4 atoms, 108 k-points): 13 s on 16 vCPUs (AMD EPYC).", "Our DFT code, r²SCAN DFPT Γ-point phonons, permittivity and Born charges with their ground state (4 atoms, 108 k-points, 864-point k-mesh for the field's response in a reduced basis, 1,176-point k-mesh for the sum of the electric susceptibility): 4.5 min on 4 vCPUs (AMD EPYC).", "pydefect, finite-size charge corrections, 8 runs: 2 to 3 s each on 4 vCPUs (Intel Xeon), summing to 20 s.", "Its runs, timed or not, include those on the perfect crystal, and any on an element, but not those behind its hull of competing phases."]}}